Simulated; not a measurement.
{"step": "Ru(hfac)2(CO)2* → Ru(hfac)(CO)2* + hfac*", "covered_by": "B*, 38 in the cell, or 23.9 a nm²", "abbreviations": {"hfac": "hexafluoroacetylacetonate, C5HO2F6"}, "face": "Ru(0001)", "about": "Part of a network of reactions for the thermal atomic layer deposition of Ru on itself. The slab was cut from the crystal at rev-vdW-DF2's lattice (a = 2.711, c = 4.276 Å), and is 6.4 Å thick, with its lowest 50% of atoms held. In rev-vdW-DF2's tests of this slab with Cl, CO and an adatom, a finer k-mesh than the energies' moved an energy of adsorption by up to 0.01 eV (0.5%), a wider cell (where the site was the same) by 0.01 eV (0.6%), and more held layers by 0.07 eV (3.3%), where the percentages are of those energies' mean size.", "method": "Plane-wave PAW DFT in our DFT code. rev-vdW-DF2 made the structures and vibrations, from starts that learned potentials proposed, and r²SCAN+rVV10, optB88-vdW and RPBE are single points on those structures. optB88-vdW is close kin to rev-vdW-DF2, so their agreement shows little. RPBE has no dispersion, so it binds large fragments too weakly, to the slab and to each other. A star marks what is adsorbed. Energies are electronic, with no zero-point energy unless they say so. PET-MAD ran with D3 dispersion. The slab is Ru100, with its lowest 50 atoms held, in a cell of 1.59 nm² by 30 Å, with a dipole correction. Its k-mesh is 2×2 shifted for structures and 3×3 shifted for energies, which are extrapolated from a Gaussian smearing of 0.2 eV. Each energy had a search for lower electronic states. rev-vdW-DF2's also tested for a magnet, and the other methods have spin only where it found one. In a bond or a structure the slab's atoms are marked (s) and the layer's (l), and z is from the slab's highest atom under the layer alone. Atoms count as bonded within 1.22 times the sum of their covalent radii plus 0.1 Å, and hollows of different stacking aren't told apart. Wavenumbers are with the slab held still, so by the reduced mass the stretch of a bond to one of its atoms is too low, by up to about half where that atom is much the lighter. The layer is held still too, so the stretch of a heavy atom's bond to one of its light atoms can be several times too low. The layer serves as the surface. Its atoms stay near their places in the lowest arrangement found in which all touch the slab, and none of the slab's moves by over about 1.8 Å. Each energy is taken against that layer alone. Whatever the equation names is added to the whole layer. Whether such a layer would form, or last at a process's temperature, isn't tested here. Each reactant and product is at its lowest found, in a cell of its own with the whole layer. But Ru(hfac)2(CO)2* was sought by landing the free molecule, so a lower form may lie behind a barrier. A path may pass through such a form, and the values still count from the given one.", "the_layer_alone_in_rev-vdW-DF2": {"copies_by_their_bonds": {"B to 2 Ru": 17, "B to 3 Ru": 17, "B to 1 Ru": 4}, "contacts_of_bonding_length_between_copies": {"B–B": 65}}, "search": "The learned potential PET-MAD began 32 scans, and refined the lowest. DFT tried 4 of its lowest paths, and a lower one may exist. Moves between sites are taken to be faster than the step.", "known_errors": ["Against 15 barriers of small molecules on Ru, Rh, Ir and NiAl, derived from measurements (three are those of functionals that match molecular beams, one of them RPBE), the mean absolute error was 0.41 eV (46% of the mean size) in rev-vdW-DF2, 0.50 (55%) in r²SCAN+rVV10, 0.35 (39%) in optB88-vdW and 0.16 (18%) in RPBE. On average rev-vdW-DF2 put the 7 from the gas 0.56 eV (77%) too low, the 5 splittings on the surface 0.29 eV (31%) too low and the 3 recombinations 0.28 eV (22%) too high. In rev-vdW-DF2, 29 differences between them of over 0.2 eV (0.87 on average) were 58% off, and 86% had the right sign. So rev-vdW-DF2 missed our pass mark (0.2 eV and 25%, with differences under 50% off and 85% right in sign). RPBE met it. Trends between faces are barely tested. No measured case had a halogen, a precursor or a large ligand, or was on Mo or a silicide.", "In all 26 whole reactions that were checked against tabulated enthalpies (of metal halides, carbonyls and RuO₄), all four methods put the way from the gaseous precursor to the film too far uphill, by a mean 1.6 to 1.9 eV a molecule (47% to 57% of the mean size). Their spread doesn't show this error, and how it's shared among the steps is unknown.", "That check is of clean faces. Among spectators only two values were checked, water's binding among O on Ru and CO's barrier to burning among O on Rh (with 0.44 of a layer, against the measured 0.5), and the mean absolute error was 0.18 eV (20% of the mean size) in rev-vdW-DF2, 0.33 (37%) in r²SCAN+rVV10, 0.18 (21%) in optB88-vdW and 0.27 (30%) in RPBE. These are too few for a pass.", "A lower arrangement may exist. A fragment that is no step's reactant has seldom had such a start.", "Of 161 random states and tops on covered faces, a search twice as long from another seed found one lower by over 0.1 eV for 29 (18%), by 1.12 eV at most, and only a higher one for 25. It found one for 1 of the 2 that had none.", "In 14 random cases with no spin in the narrower cells, VASP's r²SCAN+rVV10 gave the saddles' heights over their two ends within 0.008 eV of this program's on average (1.0% of their mean size), and 0.04 eV at worst."], "outcome": "On the lowest proposed path DFT couldn't converge this step's saddle, so the barrier is only an estimate, which may be too high or too low. The top is no stationary point: DFT relaxed it with its reacting coordinates held where PET-MAD's path was highest, and with springs on any other bond within the adsorbate that was about to part. Its distances from the slab were held too, as a first relaxation slid away from that point or was otherwise unsound. ", "in_rev-vdW-DF2": {"apart": {"Ru(hfac)2(CO)2*": "C to 1 B; O to 1 B"}, "at_the_top": {"bonds_to_the_slab_Å": {"O25–B(l)": [1.45]}, "own_bonds_Å": {"Ru1–C2": 1.87, "C2–O3": 1.15, "Ru1–C4": 1.83, "C4–O5": 1.15, "Ru1–O6": 2.05, "O6–C7": 1.27, "C7–C8": 1.4, "C8–C10": 1.4, "Ru1–O11": 2.13, "C10–O11": 1.27, "C10–C12": 1.54, "C12–F13": 1.35, "C12–F14": 1.35, "C12–F15": 1.35, "C7–C16": 1.54, "C16–F17": 1.34, "C16–F18": 1.35, "C16–F19": 1.36, "Ru1–O20": 2.15, "O20–C21": 1.26, "C21–C22": 1.42, "C22–C24": 1.36, "C24–O25": 1.32, "C24–C26": 1.52, "C26–F27": 1.35, "C26–F28": 1.34, "C26–F29": 1.36, "C21–C30": 1.54, "C30–F31": 1.35, "C30–F32": 1.34, "C30–F33": 1.35}, "bader_charge_e": -0.53, "bader_charges_e": {"Ru1": 1.21, "C2": 1.0, "O3": -1.11, "C4": 1.01, "O5": -1.07, "O6": -1.05, "C7": 0.79, "C8": -0.01, "C10": 0.82, "O11": -1.08, "C12": 1.77, "F13": -0.63, "F14": -0.62, "F15": -0.61, "C16": 1.78, "F17": -0.63, "F18": -0.62, "F19": -0.62, "O20": -1.07, "C21": 0.84, "C22": 0.01, "C24": 0.69, "O25": -1.32, "C26": 1.77, "F27": -0.62, "F28": -0.63, "F29": -0.63, "C30": 1.77, "F31": -0.62, "F32": -0.63, "F33": -0.63}, "work_function_eV": {"the_layer_alone": 5.3, "with_it": 4.99}, "wavenumbers_cm-1": "33i 19i 6 19 24 26 31 33 38 43 49 54 56 60 70 76 76 86 87 98 113 119 133 147 174 178 193 206 214 241 243 251 259 273 292 317 326 342 361 394 418 430 460 468 475 484 491 493 495 507 511 522 526 555 563 572 580 595 606 635 670 672 697 712 716 721 746 796 802 806 818 923 935 1064 1072 1077 1085 1089 1100 1106 1129 1136 1140 1145 1156 1201 1208 1256 1284 1390 1457 1498 1531 1574 1580 1986 2041 3117 3143"}}, "notes": ["Ru(hfac)2(CO)2* is taken as it lands from the gas, with no full bond from its Ru to the slab. A form with one may be much lower, and may be the one in which it lands on another face.", "On the clean face, the saddle's mode hardly changes the reacting Ru–O distance, so it's mainly another motion, such as a turn, a slide or an approach to the slab.", "The two faces' tops are bound in unlike ways, so their difference includes a change of path.", "In RPBE the reactant lies above the free molecule at this structure, so barriers and rates from that state mean little there."], "notes_on_the_results": {"doubts": ["The top moves an atom of the slab or the layer by 0.88 Å, so it doesn't simply lie on the face as that was cut."]}, "run_times": ["a search for a fragment's layers with the learned potential PET-MAD (138 atoms): 4,874 s on 16 vCPUs (Intel Xeon).", "anneals by molecular dynamics, and relaxations with a learned potential, and not DFT (138 atoms): 39 s on one shared H100.", "relaxations with a learned potential, and not DFT (138 atoms): 2 s on one shared H100.", "rev-vdW-DF2 relaxation of a slab in our DFT code, 5 runs (138 atoms): 167 to 483 s each on 16 vCPUs (AMD EPYC, Intel Xeon).", "rev-vdW-DF2 single point on a slab in our DFT code, with a search for lower electronic states, 2 runs (138 atoms): 164 to 929 s each on 16 vCPUs (AMD EPYC, Intel Xeon).", "a search for a fragment's poses with the learned potential PET-MAD (171 atoms): 2,266 s on 16 vCPUs (Intel Xeon).", "a search for a step's saddles with the learned potential PET-MAD (171 atoms): 4,176 s on 16 vCPUs (Intel Xeon).", "rev-vdW-DF2 search for a saddle and its ends in our DFT code, with the learned potential PET-MAD choosing the steps (171 atoms): 6,792 s on 16 vCPUs (Intel Xeon).", "a run of our DFT code that needed more memory, 2 runs (138 to 171 atoms): 260 to 743 s each on 16 vCPUs (AMD EPYC, Intel Xeon).", "rev-vdW-DF2 single point on a slab in our DFT code, with a search for lower electronic states, 2 runs (138 to 171 atoms): 594 to 705 s each on 32 vCPUs (AMD EPYC, Intel Xeon).", "r²SCAN+rVV10 single point on a slab in our DFT code, with a search for lower electronic states, 2 runs (138 to 171 atoms): 970 to 1,062 s each on 16 vCPUs (Intel Xeon).", "optB88-vdW single point on a slab in our DFT code, with a search for lower electronic states, 2 runs (138 to 171 atoms): 218 to 379 s each on 16 vCPUs (AMD EPYC, Intel Xeon).", "RPBE single point on a slab in our DFT code, with a search for lower electronic states, 2 runs (138 to 171 atoms): 103 to 394 s each on 16 vCPUs (AMD EPYC, Intel Xeon).", "rev-vdW-DF2 relaxation of a held top in our DFT code, with the learned potential PET-MAD choosing the steps (171 atoms): 540 s on 16 vCPUs (Intel Xeon).", "rev-vdW-DF2 force constants of an adsorbate by finite differences in our DFT code, 6 runs (171 atoms): 1,581 to 4,293 s each on 16 vCPUs (AMD EPYC, Intel Xeon)."]}